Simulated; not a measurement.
{"formula": "Rb2Tl2RhO6", "space_group": "C2/m", "property": "magnetic ground state among collinear orders", "method": {"name": "r²SCAN", "program": "dft", "known_error": "On oxides and halides that come out as metals without a U in our tests, it told rightly whether a magnet has a net moment or is an antiferromagnet in 25 of 44, and gave moments to 32 of 38 that have no magnetic order. Its competing phases and elements may have used any of our builds. Put on one zero, their energies agreed within 0.13 meV per atom in nine of ten, but about one magnetic run in fifty ended in another state."}, "notes": ["The moments are spins alone, and a site's is that within a sphere whose radius is about 0.4 of its atom's shortest bond. That holds only a third to three quarters of a 4d or 5d ion's spin.", "A label such as O1 counts that element's sites, in the structure's order.", "The values with spin–orbit coupling rest on a further run, with no atom moved and the spins started along c. All the others leave it out.", "Without a U, r²SCAN can turn an insulating oxide or halide with moments into a metal.", "The magnetic orders were compared without spin–orbit coupling, which is strong on Rh, and can change which is lowest.", "r²SCAN can give a metal moments that are too large, or that the real one lacks, and can choose the wrong order."], "caution": "Some of these results are doubtful; see the notes after them.", "structure": {"cell": {"a": 5.83, "b": 9.904, "c": 6.724, "beta": 107.05}, "sites": [["Rb", "4g", 0, 0.1704, 0], ["Tl", "4h", 0, 0.3354, 0.5], ["Rh", "2c", 0, 0, 0.5], ["O", "4i", 0.2316, 0, 0.3321], ["O", "8j", 0.2022, 0.1466, 0.6681]], "relaxed_in": "r²SCAN", "starting_structure": "a calculated one from the Alexandria database"}, "values": {"magnetic_order": "ferromagnetic", "kind_of_order_is_decided_in_this_method": false, "net_moment_μB_per_formula_unit": 1.0, "magnetisation_T": 0.063, "site_moments_μB": {"Rh": 0.54, "O1": 0.04, "O2": 0.06}, "spin_polarisation_at_fermi_level_percent": -100, "whole_band_gap_of_the_insulating_spin_eV": 1.52, "with_spin_orbit": {"sizes_of_spin_moments_μB": {"Rh": 0.54}, "net_spin_moment_μB_per_formula_unit": 0.99}, "without_it_on_the_same_k_points": {"sizes_of_spin_moments_μB": {"Rh": 0.54}, "net_spin_moment_μB_per_formula_unit": 1.0}, "list_of_orders": [{"order": "spins opposed in none of the Rh–Rh pairs at 5.75 Å and all at 6.72 Å", "energy_meV_per_magnetic_atom": -0.2}, {"order": "parallel spins", "energy_meV_per_magnetic_atom": 0}, {"order": "spins opposed in 1/4 of the Rh–Rh pairs at 5.75 Å and none at 6.72 Å", "energy_meV_per_magnetic_atom": 31}, {"order": "spins opposed in half of the Rh–Rh pairs at 5.75 Å and all at 6.72 Å (0.4 μB on Rh)", "energy_meV_per_magnetic_atom": 53}, {"order": "spins opposed in all of the Rh–Rh pairs at 5.75 Å and none at 6.72 Å (0.3 μB on Rh)", "energy_meV_per_magnetic_atom": 67}]}, "ground_state": {"method": "r²SCAN", "program": "dft", "energy_above_hull_meV_per_atom": 3}, "notes_on_the_results": {"notes": ["By their coarse meshes of k-points, the list's energies can be several meV off.", "The polarisation is averaged over about 0.1 eV, and is negative since it favours the minority spin.", "The magnetic order is undecided, since the lowest states are too close to rank with confidence. One of them has opposed spins and no net moment, and the values are for another.", "This is the lowest state found from eight collinear starts. The list's distances and energies, per Rh, are from rougher runs with fewer k-points, on the structure relaxed from parallel spins. With the full k-points, and relaxed only where that promised a gain, the best other state lies 0.4 meV per Rh higher. The list leaves out further states, from +54 up.", "The ground state's Fermi level lies about 0.4 eV below a gap of about 0.8 eV, with 1 hole between them for every 11 atoms. It is a half-metal, with its gap in the majority spin."]}}